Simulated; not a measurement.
{"material": "amorphous Si₅₄B₄₆ at 2.244 g/cm³", "family": "covalent amorphous films", "design": {"base": "B", "second": "Si", "second_percent": 54, "third": null, "third_percent": 0, "fourth": null, "fourth_percent": 0, "packing": 95}, "nominal_atomic_percent": {"B": 46.0, "Si": 54.0}, "method": "Learned potentials (NEPs) cooled 6 melts of about 100 atoms (starting temperature 2200 to 2600 K) at 4.8 to 22 K/ps, at the design's density. Of several coolings of each, the amorphous one of lowest energy was annealed by the learned potential PET-MAD. The amorphous ones were 6 from NEP89. r²SCAN+rVV10 then relaxed each glass's atoms at 0 K. Springs hindered gas molecules from forming while it was hot, and where there is Si they also hinder any O from bonding to C or H. The density is an input. So fast a quench leaves far more dangling bonds than a real film has, and the composition may really crystallise or unmix. VASP then calculated the cells in r²SCAN+rVV10 at one k-point, without spin. A cell counts as relaxed if no force is over 0.15 eV/Å. A learned potential proposes how the ions follow a strain or a field, and directions in which it slides are pinned. That can leave one cell's modulus a fifth too high. The moduli are Voigt's averages, an upper bound. Neighbours are counted within 0.4 Å of the sum of their covalent radii but not across four-membered rings, and their means are over the atoms other than hydrogen. The mean bond length averages each kind of bond's median, and leaves out bonds to hydrogen. The formation energy is from the elements' crystals and molecules, whose runs had their own cutoff and k-meshes, with no correction. The electrons' responses are plain r²SCAN's. The spectrum is of independent electrons on a finer mesh, with the empty bands raised by HSE06's shift. The index is at 633 nm, from ε∞ in a finite field, with that spectrum's dispersion. A defect's absorption can pull a cell's index below √ε∞.", "check_against_measurements": {"summary": "Against measurements on deposited films, at their measured densities, this method's mean error, and its root-mean-square error in a change, were: Young's modulus 15% high and 31% (9 cases, and 4 with no value); index 31% high and 76% (10 cases, and 7 with no value); dielectric constant κ 4% low and 23% (13 cases, and 1 with no value). Over amorphous materials of all sorts, they were 1% high and 2% for 50 bond lengths, and 1% high and 13% for 53 coordination numbers. The index did no better than predicting no change. No formation energy or thermal conductivity was compared.", "properties": {"Young's modulus": {"bar": "missed, with an error in a change of 31%, against a bar of 22% and 143% for predicting no change", "least_change_taken_as_resolved": "37%"}, "dielectric constant κ": {"bar": "missed, with an error in a change of 23%, against a bar of 15% and 40% for predicting no change", "least_change_taken_as_resolved": "27%"}, "mean bond length": {"bar": "missed, with an error in a change of 2.7% among films, against a bar of 2% and 22% for predicting no change", "least_change_taken_as_resolved": "4%"}, "mean coordination number": {"bar": "missed, with an error in a change of 13% (15% among films), against a bar of 10% and 69% for predicting no change", "least_change_taken_as_resolved": "17%"}}, "failed": {"refractive index": "an error in a change of 76%, against a bar of 3.5% and 18% for predicting no change"}}, "density_g_per_cm3": {"mean": 2.244, "standard_error": 0.0, "cells": 6}, "youngs_modulus_gpa": {"mean": 140.31, "standard_error": 2.705, "cells": 6}, "mean_coordination": {"mean": 4.717, "standard_error": 0.034, "cells": 6}, "mean_bond_length_angstrom": {"mean": 2.078, "standard_error": 0.003, "cells": 6}, "formation_energy_ev_per_atom": {"mean": 0.323, "standard_error": 0.006, "cells": 6}, "pressure_gpa": {"mean": -4.17, "standard_error": 0.331, "cells": 6}, "reuss_lower_bound_on_youngs_modulus_gpa": 136.902, "neighbours": {"B": {"B": {"number": 3.37, "median_distance_angstrom": 1.792}, "Si": {"number": 1.909, "median_distance_angstrom": 2.079}}, "Si": {"B": {"number": 1.627, "median_distance_angstrom": 2.079}, "Si": {"number": 2.611, "median_distance_angstrom": 2.39}}}, "notes_on_the_results": {"remarks": ["Cell 1 gave no response to a field. Its ε∞ was very uneven or far too large, as a level in the gap can make it, and is left out.", "Cell 2 gave no response to a field. Its gap in r²SCAN is under 0.25 eV, which is too narrow for a finite field.", "Cell 3 gave no response to a field. Its gap in r²SCAN is under 0.25 eV, which is too narrow for a finite field.", "Cell 4 gave no response to a field. Its gap in r²SCAN is under 0.25 eV, which is too narrow for a finite field.", "HSE06's highest filled and lowest empty levels at Γ, which may be a defect's, lie 0.58, 0.29, 0.19, 0.24 eV apart in the cells. It puts the six levels on each side of the gap 0.33 eV further apart, on average, than r²SCAN does."]}, "run_times": ["melt and quenches on learned NEPs in LAMMPS, and an anneal on PET-MAD-S 1.6, 6 runs (100 atoms): 3,586 to 6,724 s each on 4 vCPUs (AMD EPYC).", "r²SCAN+rVV10 relaxation in VASP, 6 runs (100 atoms): 343 to 515 s each on 16 vCPUs (AMD EPYC).", "r²SCAN response to a field in VASP (100 atoms): 921 s on 16 vCPUs (Intel Xeon).", "r²SCAN+rVV10 force constants in VASP (100 atoms): 407 s on 16 vCPUs (AMD EPYC).", "r²SCAN+rVV10 elastic constants in VASP, 6 runs (100 atoms): 616 to 1,204 s each on 16 vCPUs (AMD EPYC).", "HSE06 levels in VASP, 4 runs (100 atoms): 63 to 95 s each on 16 vCPUs (AMD EPYC, Intel Xeon).", "r²SCAN optical spectrum in VASP, 4 runs (100 atoms): 217 to 325 s each on 16 vCPUs (AMD EPYC, Intel Xeon).", "r²SCAN response to a field in VASP, with no result, 3 runs: 38 to 53 s each on 16 vCPUs (AMD EPYC, Intel Xeon)."]}